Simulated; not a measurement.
{"formula": "ScHfZn4", "space_group": "Pmmm", "property": "plasma frequency and Fermi velocity", "method": {"name": "r²SCAN", "program": "The DFT code and BoltzTraP2 26.3.1", "known_error": "In our tests on 28 metals, its plasma frequencies missed the measured ones by 13% in the median and were mostly too high, most of all in the magnets Fe and FeSn, at 1.7 and 2.6 times the measured."}, "notes": ["BoltzTraP2 interpolated the bands from 865 irreducible k-points. The sums over the Fermi surface are at 300 K, without spin–orbit coupling. The plasma frequency is Drude's, unscreened. All electrons are taken to have one mean free path λ, which isn't calculated. Correlations that make electrons heavier are left out."], "structure": {"cell": {"a": 3.143, "b": 4.29, "c": 7.448}, "sites": [["Sc", "1a", 0, 0, 0], ["Hf", "1g", 0, 0.5, 0.5], ["Zn", "2s", 0.5, 0, 0.3343], ["Zn", "2t", 0.5, 0.5, 0.1673]], "relaxed_in": "r²SCAN", "starting_structure": "a calculated one from the Alexandria database"}, "values": {"plasma_frequency_eV": 4.7, "rms_fermi_velocity_1e5_m_per_s": 4.73, "resistivity_times_mean_free_path_1e-16_ohm_m2": 11.3, "lowest_plasma_frequency_eV": 3.93, "highest_plasma_frequency_eV": 5.9, "resistivity_times_mean_free_path_along_best_axis_1e-16_ohm_m2": 7.52, "resistivity_times_mean_free_path_along_worst_axis_1e-16_ohm_m2": 16.3}, "ground_state": {"method": "r²SCAN", "program": "dft", "energy_above_hull_meV_per_atom": 9, "magnetic_order": "none"}, "notes_on_the_results": {"notes": ["The plasma frequency is 5.90 eV along a, 4.01 along b and 3.93 along c, with a root mean square of 4.70. On their own k-mesh, these sums have 0.63 states per eV and atom at the Fermi level.", "The resistivity times λ is 7.52 × 10⁻¹⁶ Ω m² along a, 14.0 along b and 16.3 along c, with a harmonic mean of 11.3."]}, "run_times": {"this_property": ["r²SCAN single point with band energies (6 atoms, 432 k-points, bands at 138 k-points): 14 s on 4 vCPUs (AMD EPYC).", "r²SCAN single point with band energies, 4 runs (6 atoms, 432 k-points): from 8 s (bands at 336 k-points) to 11 s (bands at 865 k-points) on 16 vCPUs (AMD EPYC), summing to 36 s.", "BoltzTraP2, band interpolation and Boltzmann transport, 3 runs (6 atoms): from 5 s (5 bands, 138 irreducible k-points) to 8 s (6 bands, 865 irreducible k-points) on 4 vCPUs (AMD EPYC), summing to 19 s.", "Together these used 12 vCPU-minutes."]}}